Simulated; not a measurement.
{"formula": "InOBr", "space_group": "Pmmn", "property": "effective masses", "method": {"name": "r²SCAN+rVV10 without spin–orbit coupling or phonons, as the bare bands' conductivity masses, averaged over each edge's carriers at 300 K", "program": "The DFT code and BoltzTraP2 26.3.1", "known_error": "In our tests against HSE06 with spin–orbit coupling, r²SCAN's mean masses were 8% off for the electrons of 12 semiconductors and 13% off for the holes of nine, which were mostly too light."}, "notes": ["The layers lie in the ab plane.", "A carrier's mass is the harmonic mean over directions.", "The distance to the next band is the least at one k-point, among the states within 0.1 eV of the edge.", "Spin–orbit coupling on its heavy atoms can change the masses markedly.", "Coordinates of k are in the reciprocal axes of the conventional cell.", "The remaining notes are on the crystal's structure and ground state.", "The gap in r²SCAN+rVV10 is typically 20 to 30% too narrow, by our tests."], "structure": {"origin_choice": 2, "cell": {"a": 3.632, "b": 4.054, "c": 8.655}, "sites": [["In", "2a", 0.25, 0.25, 0.1145], ["O", "2b", 0.25, 0.75, 0.0379], ["Br", "2b", 0.25, 0.75, 0.66]], "relaxed_in": "r²SCAN+rVV10", "starting_structure": "a calculated one from the Materials Project"}, "values": {"electron_mass_mₑ": 0.29, "electron_masses_by_direction_mₑ": {"along a": 0.25, "along c": 0.31, "along b": 0.32}, "electron_mass_within_layers_mₑ": 0.28, "electron_density_of_states_mass_mₑ": 0.28, "effective_density_of_conduction_states_at_300_K_per_cm3": 3.8e+18, "conduction_bottom_at": "Γ", "distance_to_the_next_conduction_band_eV": 2.47, "hole_mass_mₑ": 1.2, "hole_masses_by_direction_mₑ": {"along a": 0.58, "along b": 1.6, "along c": 5.1}, "hole_mass_within_layers_mₑ": 0.85, "hole_density_of_states_mass_mₑ": 5.1, "effective_density_of_valence_states_at_300_K_per_cm3": 2.9e+20, "valence_top_at": "zone-boundary point k = (0, 0, 0.5)", "distance_to_the_next_valence_band_eV": 0.0}, "ground_state": {"method": "r²SCAN+rVV10", "program": "dft", "energy_above_hull_meV_per_atom": 0, "magnetic_order": "none"}, "run_times": {"this_property": ["r²SCAN+rVV10 single point with band energies, 3 runs (6 atoms, 80 k-points): from 5 s (bands at 84 k-points) to 7 s (bands at 1 k-point) on 4 vCPUs (AMD EPYC), summing to 19 s.", "r²SCAN+rVV10 single point with band energies, 4 runs (6 atoms, 80 k-points): from 6 s (bands at 290 k-points) to 8 s (bands at 320 k-points) on 16 vCPUs (AMD EPYC), summing to 27 s.", "BoltzTraP2, band interpolation and Boltzmann transport (6 atoms, 5 bands, 619 irreducible k-points): 37 s on 4 vCPUs (Intel Xeon).", "Together these used 11 vCPU-minutes."]}}